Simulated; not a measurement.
{"formula": "V5Ge2B", "space_group": "I4/mcm", "property": "electric field gradients and quadrupole couplings", "method": {"name": "r²SCAN", "program": "dft", "known_error": "In our tests on 74 crystals, none a known magnet or with a U, 83 quadrupole couplings lay typically 10% from the measured ones, but small ones can be far off, and in four salts with nearly degenerate d orbitals Fe's Mössbauer splittings were mostly 1.6 to 3 times too large."}, "notes": ["The gradients are for atoms at rest. Vzz is the tensor's principal value of largest size. A coupling is the size of eQVzz/h, for the isotope's tabulated quadrupole moment Q (Stone, IAEA, INDC(NDS)-0833, 2021). A site's number counts its element's sites in the structure's order.", "The gradients are those of the magnetic state, whose order, uneven filling of the orbitals or slight distortion can give a site a gradient or an asymmetry that the structure's symmetry forbids. Where it makes a site's atoms differ, the largest is given. An NQR line leaves out the hyperfine field of that order, which would split it."], "caution": "Some of these results are doubtful; see the notes after them.", "structure": {"cell": {"a": 9.384, "c": 4.506}, "sites": [["V", "4b", 0, 0.5, 0.25], ["V", "16k", 0.0687, 0.202, 0], ["Ge", "8h", 0.1672, 0.6672, 0], ["B", "4a", 0, 0, 0.25]], "relaxed_in": "r²SCAN", "starting_structure": "a calculated one, made by putting other elements into a structure from the Materials Project or the Crystallography Open Database and relaxing it with the learned potential PET-OMat"}, "values": {"sites": {"V1": {"Vzz_1e21_V_per_m2": 0.87, "asymmetry": 0.0, "isotope": "51V", "quadrupole_coupling_size_MHz": 1.09, "highest_NQR_line_MHz": 0.234}, "V2": {"Vzz_1e21_V_per_m2": -1.67, "asymmetry": 0.53, "isotope": "51V", "quadrupole_coupling_size_MHz": 2.1, "highest_NQR_line_MHz": 0.437}, "Ge": {"Vzz_1e21_V_per_m2": 7.61, "asymmetry": 0.1, "isotope": "73Ge", "quadrupole_coupling_size_MHz": 36.1, "highest_NQR_line_MHz": 6.01}, "B": {"Vzz_1e21_V_per_m2": 1.15, "asymmetry": 0.0, "Vzz_axis": "along c (towards a neighbouring B)", "isotope": "11B", "quadrupole_coupling_size_MHz": 1.13, "highest_NQR_line_MHz": 0.565}}}, "ground_state": {"method": "r²SCAN", "program": "dft", "energy_above_hull_meV_per_atom": 49, "magnetic_order": "antiferromagnetic"}, "notes_on_the_results": {"notes": ["By Löwdin's projections, B's p orbital along the axis of Vzz holds 0.76 electrons, and the two across it 1.00 each on average. These counts move charge from anions to cations, so they compare only between sites with like neighbours, and to about 0.03 electron. In our tests such counts followed large changes of a gradient, but not always those of about 10%.", "At V1, V2 and Ge, a coarser mesh of k-points may change the gradient by up to a quarter, or by 0.04 × 10²¹ V/m² where it is small.", "The remaining notes are on the crystal's structure and ground state.", "DFT often gives a metal weak moments that the real one lacks, so this one's may not be real."]}, "run_times": {"this_property": ["r²SCAN single point with electric field gradients, 2 runs (16 atoms, spin-polarised): 71 s (648 k-points) and 2.0 min (1,029 k-points) on 16 vCPUs (AMD EPYC).", "r²SCAN single point (16 atoms, 648 k-points, spin-polarised): 95 s on 16 vCPUs (AMD EPYC).", "Together these used 76 vCPU-minutes."]}}